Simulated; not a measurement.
{"formula": "C30H22Cl4CuN8O4", "space_group": "P-1", "property": "magnetic ordering temperature, exchange couplings and magnons", "method": {"name": "r²SCAN+rVV10 fit to collinear orders' energies, with a classical Monte Carlo", "program": "The DFT code and UppASD 6.0.2", "known_error": "Our tests had too few crystals with such spins to give its error."}, "notes": ["These values belong to the calculated collinear order, which may well not be the real one, and another order would have others.", "The couplings are from the energies of collinear orders, with the relaxed crystal held. 14 runs were made, in cells of up to 138 atoms. The k-meshes have 8 to 12 points.", "This fit gave KCuF₃ five times its measured temperature, so with spins on Cu its temperatures may be far too high.", "The model leaves out anisotropy, which can hold a collinear order against a small gain.", "The Curie–Weiss temperature is much rougher than an ordering temperature, and can have the wrong sign where couplings compete.", "A coupling's neighbours are the number of such pairs that an atom of its first site has, on average.", "With the same couplings, quantum spins S would have mean-field and Curie–Weiss temperatures (S + 1)/S times as large as these classical ones.", "The remaining notes are on the crystal's structure and ground state.", "Without a U, the gap in r²SCAN+rVV10 of a compound with moments on an open d shell can be several times too narrow.", "r²SCAN+rVV10 can choose the wrong magnetic order, or give one to a crystal that really has none."], "caution": "Some of these results are doubtful; see the notes after them.", "structure": {"cell": {"a": 7.495, "b": 7.932, "c": 13.002, "alpha": 75.54, "beta": 89.95, "gamma": 74.61}, "sites": [["Cu", "1a", 0, 0, 0], ["C", "2i", 0.0294, 0.9948, 0.7045], ["C", "2i", 0.0459, 0.9071, 0.3969], ["C", "2i", 0.089, 0.0314, 0.214], ["C", "2i", 0.1447, 0.379, 0.3474], ["C", "2i", 0.1631, 0.622, 0.0863], ["C", "2i", 0.1816, 0.5919, 0.9812], ["C", "2i", 0.2375, 0.8416, 0.4181], ["C", "2i", 0.2388, 0.5119, 0.28], ["C", "2i", 0.2797, 0.9587, 0.2324], ["C", "2i", 0.3052, 0.4316, 0.9662], ["C", "2i", 0.3223, 0.3972, 0.8586], ["C", "2i", 0.3547, 0.8678, 0.3353], ["C", "2i", 0.4009, 0.338, 0.16], ["C", "2i", 0.4144, 0.3115, 0.0535], ["C", "2i", 0.4407, 0.837, 0.9567], ["O", "2i", 0.0586, 0.7624, 0.1042], ["O", "2i", 0.5028, 0.2387, 0.2371], ["N", "2i", 0.0133, 0.1324, 0.1092], ["N", "2i", 0.0867, 0.71, 0.8922], ["N", "2i", 0.2623, 0.489, 0.1712], ["N", "2i", 0.3182, 0.9577, 0.9638], ["H", "2i", 0.01, 0.391, 0.3101], ["H", "2i", 0.0434, 0.117, 0.5387], ["H", "2i", 0.1234, 0.4095, 0.4247], ["H", "2i", 0.1782, 0.9399, 0.7212], ["H", "2i", 0.1569, 0.6504, 0.2713], ["H", "2i", 0.2305, 0.2399, 0.3606], ["H", "2i", 0.2165, 0.3321, 0.8441], ["H", "2i", 0.302, 0.5223, 0.7962], ["H", "2i", 0.37, 0.9778, 0.1681], ["H", "2i", 0.3764, 0.494, 0.3156], ["H", "2i", 0.4562, 0.304, 0.8538], ["Cl", "2i", 0.3271, 0.7334, 0.5466], ["Cl", "2i", 0.4078, 0.2116, 0.6409]], "relaxed_in": "r²SCAN+rVV10", "starting_structure": "a measured one from the Crystallography Open Database"}, "values": {"curie_temperature_K": null, "mean_field_temperature_K": null, "curie_weiss_temperature_K": -0.37, "model_keeps_the_order": false, "magnon_bandwidth_meV": null, "mean_spins_with_what_they_induce_μB": {"Cu": 1.0}, "chief_couplings": [{"pair": "Cu–Cu", "distance_Å": 7.5, "neighbours": 2, "J_meV": 0.0}, {"pair": "Cu–Cu", "distance_Å": 7.93, "neighbours": 2, "J_meV": 0.0}, {"pair": "Cu–Cu", "distance_Å": 9.36, "neighbours": 2, "J_meV": -0.05}]}, "ground_state": {"method": "r²SCAN+rVV10", "program": "dft", "energy_above_hull_meV_per_atom": 329, "magnetic_order": "ferromagnetic", "kind_of_order_is_decided_in_this_method": false}, "notes_on_the_results": {"notes": ["They are fitted to E = −Σ J e·e over pairs of unit vectors, so a positive J favours parallel spins. There are 4 couplings, out to 13.0 Å, which take in those of longer bonds. Of the couplings, 1 is too small to tell from none, and taken as none. The fit misses the energies by 0.00 meV per spin, where those energies span 0.10 meV per spin. One of the orders lies 0.10 meV per spin below the calculated order.", "All of one atom's couplings add up to: Cu −0.10 meV.", "Cooled in UppASD, the model ends in a spiral or canted state, 0.10 meV per spin below this order. In that state the Cu–Cu pairs at 7.50 Å that are parallel in this order have a mean cosine of −1.00, and the Cu–Cu pairs at 9.36 Å that are parallel in this order have a mean cosine of −1.00.", "In a classical Monte Carlo (UppASD) the cooled state orders at 0.12 K, against 0.41 K in mean field. Since that state isn't the collinear order that was calculated, neither of its temperatures is given as a value. In one direction its order has next to no stiffness, since its layers or chains are hardly coupled or since couplings cancel, and a lone layer or chain of such spins never quite orders. So the Monte Carlo's figure is only an estimate: the temperature at which the order spreads across the finite sample that was simulated, or across one of its layers. Whether and where the real crystal orders would depend on its anisotropy and on quantum fluctuations, which are left out.", "The remaining notes are on the crystal's structure and ground state.", "Its volume ends 7% smaller than in the measured structure from which it began. The calculation leaves out thermal and zero-point expansion.", "The magnetic order is undecided, since the lowest states are too close to rank with confidence. The spins lie 7.5 Å or more apart and hardly couple, so they would be paramagnetic at all but the lowest temperatures."]}, "run_times": {"this_property": ["r²SCAN+rVV10 single point, 14 runs (138 atoms, spin-polarised): from 25 s (9 k-points) to 49 s (12 k-points) on 16 vCPUs (AMD EPYC), summing to 8.0 min.", "UppASD, classical Heisenberg Monte Carlo temperature scan with the model's ground state (1 spin and 3 couplings per cell, supercells of some thousands of spins): 34 s on 16 vCPUs (AMD EPYC).", "Together these used 2.3 vCPU-hours."]}}